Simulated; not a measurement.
{"series": "Responses to fields and strains: Al0.67Sc0.33N with n La on cation sites, in a cell of 48 formula units, as a film at -1% strain", "what_changes": "the number n", "about": "These values are gathered from the members' own records, and the series may have further members that aren't given here. A pair of members is compared in the methods that have both. The methods disagree on it if two put it in opposite orders, each by more than any stated margin, and it's otherwise too close to tell if one is within that margin. Signs are counted likewise. A percentage is null where the mean size is within the margin. Agreement between methods doesn't show that they're right.", "quantities": [{"quantity": "the wurtzite phase's static permittivity along c", "methods_and_checks": ["DFT, for one domain at 0 K, from structures that the learned potential PET-MAD proposed. Each functional has its own relaxations. Against measurements, the static permittivity of stress-free cells in r²SCAN+rVV10 had errors of −35 to +15% (9 values) in AlN and its alloys."], "members": [{"member": "n = 0 (Al32Sc16N48)", "r²SCAN+rVV10": 12.2, "r²SCAN": 12.2, "PBEsol": 13.06, "LDA": 12.89}, {"member": "n = 4 (Al28Sc16La4N48)", "r²SCAN+rVV10": 14.61, "r²SCAN": 14.62, "PBEsol": 15.63, "LDA": 15.47}, {"member": "n = 8 (Al24Sc16La8N48)", "r²SCAN+rVV10": 16.35, "r²SCAN": 16.43, "PBEsol": 17.36, "LDA": 17.09}], "agreement": {"margin": 0.05, "all methods": {"on_each_member's_sign": {"agree": 3, "disagree": 0}, "on_each_pair's_order": {"agree": 3, "disagree": 0}}, "r²SCAN against r²SCAN+rVV10": {"on_each_member's_sign": {"agree": 3, "disagree": 0}, "on_each_pair's_order": {"agree": 3, "disagree": 0}, "mean_difference": 0.03, "mean_absolute_difference_as_percent_of_the_mean_size": 0.2, "mean_absolute_difference_in_changes_between_members_as_percent_of_their_mean_size": 1.9}, "PBEsol against r²SCAN+rVV10": {"on_each_member's_sign": {"agree": 3, "disagree": 0}, "on_each_pair's_order": {"agree": 3, "disagree": 0}, "mean_difference": 0.963, "mean_absolute_difference_as_percent_of_the_mean_size": 6.7, "mean_absolute_difference_in_changes_between_members_as_percent_of_their_mean_size": 3.9}, "LDA against r²SCAN+rVV10": {"on_each_member's_sign": {"agree": 3, "disagree": 0}, "on_each_pair's_order": {"agree": 3, "disagree": 0}, "mean_difference": 0.763, "mean_absolute_difference_as_percent_of_the_mean_size": 5.3, "mean_absolute_difference_in_changes_between_members_as_percent_of_their_mean_size": 4.1}}}, {"quantity": "the wurtzite phase's e33, in C/m²", "methods_and_checks": ["DFT, for one domain at 0 K, from structures that the learned potential PET-MAD proposed. Each functional has its own relaxations. Against measurements, the constants e of stress-free cells in r²SCAN+rVV10 had errors of −13 to +24% (14 values) in AlN and its alloys."], "members": [{"member": "n = 0 (Al32Sc16N48)", "r²SCAN+rVV10": 2.16, "r²SCAN": 2.06, "PBEsol": 2.28, "LDA": 2.43}, {"member": "n = 4 (Al28Sc16La4N48)", "r²SCAN+rVV10": 2.17, "r²SCAN": 2.09, "PBEsol": 2.3, "LDA": 2.43}, {"member": "n = 8 (Al24Sc16La8N48)", "r²SCAN+rVV10": 1.89, "r²SCAN": 1.8, "PBEsol": 2.04, "LDA": 2.14}], "agreement": {"margin": 0.015, "all methods": {"on_each_member's_sign": {"agree": 3, "disagree": 0}, "on_each_pair's_order": {"agree": 2, "disagree": 0, "too_close_to_tell": 1}}, "r²SCAN against r²SCAN+rVV10": {"on_each_member's_sign": {"agree": 3, "disagree": 0}, "on_each_pair's_order": {"agree": 2, "disagree": 0, "too_close_to_tell": 1}, "mean_difference": -0.09, "mean_absolute_difference_as_percent_of_the_mean_size": 4.3, "mean_absolute_difference_in_changes_between_members_as_percent_of_their_mean_size": 7.1}, "PBEsol against r²SCAN+rVV10": {"on_each_member's_sign": {"agree": 3, "disagree": 0}, "on_each_pair's_order": {"agree": 2, "disagree": 0, "too_close_to_tell": 1}, "mean_difference": 0.133, "mean_absolute_difference_as_percent_of_the_mean_size": 6.4, "mean_absolute_difference_in_changes_between_members_as_percent_of_their_mean_size": 10.7}, "LDA against r²SCAN+rVV10": {"on_each_member's_sign": {"agree": 3, "disagree": 0}, "on_each_pair's_order": {"agree": 2, "disagree": 0, "too_close_to_tell": 1}, "mean_difference": 0.26, "mean_absolute_difference_as_percent_of_the_mean_size": 12.5, "mean_absolute_difference_in_changes_between_members_as_percent_of_their_mean_size": 7.1}}}, {"quantity": "the wurtzite phase's d33 with its plane clamped, in pm/V", "methods_and_checks": ["DFT, for one domain at 0 K, from structures that the learned potential PET-MAD proposed. Each functional has its own relaxations. Against measurements, the constants d of stress-free cells in r²SCAN+rVV10 had errors of −22 to +28% (9 values) in AlN and its alloys."], "members": [{"member": "n = 0 (Al32Sc16N48)", "r²SCAN+rVV10": 9.13, "r²SCAN": 8.6, "PBEsol": 10.71, "LDA": 11.32}, {"member": "n = 4 (Al28Sc16La4N48)", "r²SCAN+rVV10": 9.5, "r²SCAN": 9.17, "PBEsol": 11.04, "LDA": 11.14}, {"member": "n = 8 (Al24Sc16La8N48)", "r²SCAN+rVV10": 9.03, "r²SCAN": 8.57, "PBEsol": 10.74, "LDA": 10.93}], "agreement": {"margin": 0.05, "all methods": {"on_each_member's_sign": {"agree": 3, "disagree": 0}, "on_each_pair's_order": {"agree": 1, "disagree": 1, "too_close_to_tell": 1}}, "r²SCAN against r²SCAN+rVV10": {"on_each_member's_sign": {"agree": 3, "disagree": 0}, "on_each_pair's_order": {"agree": 2, "disagree": 0, "too_close_to_tell": 1}, "mean_difference": -0.44, "mean_absolute_difference_as_percent_of_the_mean_size": 4.8, "mean_absolute_difference_in_changes_between_members_as_percent_of_their_mean_size": 42.6}, "PBEsol against r²SCAN+rVV10": {"on_each_member's_sign": {"agree": 3, "disagree": 0}, "on_each_pair's_order": {"agree": 2, "disagree": 0, "too_close_to_tell": 1}, "mean_difference": 1.61, "mean_absolute_difference_as_percent_of_the_mean_size": 17.5, "mean_absolute_difference_in_changes_between_members_as_percent_of_their_mean_size": 36.2}, "LDA against r²SCAN+rVV10": {"on_each_member's_sign": {"agree": 3, "disagree": 0}, "on_each_pair's_order": {"agree": 2, "disagree": 1}, "mean_difference": 1.91, "mean_absolute_difference_as_percent_of_the_mean_size": 20.7, "mean_absolute_difference_in_changes_between_members_as_percent_of_their_mean_size": 117.0}}}, {"quantity": "the wurtzite phase's thickness coupling kt², in %", "methods_and_checks": ["DFT, for one domain at 0 K, from structures that the learned potential PET-MAD proposed. Each functional has its own relaxations. Against measurements, the coupling of stress-free cells in r²SCAN+rVV10 had errors of −4 to +94% (7 values) in AlN and its alloys."], "members": [{"member": "n = 0 (Al32Sc16N48)", "r²SCAN+rVV10": 15.4, "r²SCAN": 14.1, "PBEsol": 17.4, "LDA": 19.5}, {"member": "n = 4 (Al28Sc16La4N48)", "r²SCAN+rVV10": 13.7, "r²SCAN": 12.9, "PBEsol": 15.5, "LDA": 16.5}, {"member": "n = 8 (Al24Sc16La8N48)", "r²SCAN+rVV10": 10.5, "r²SCAN": 9.6, "PBEsol": 12.5, "LDA": 13.4}], "agreement": {"margin": 0.15, "all methods": {"on_each_member's_sign": {"agree": 3, "disagree": 0}, "on_each_pair's_order": {"agree": 3, "disagree": 0}}, "r²SCAN against r²SCAN+rVV10": {"on_each_member's_sign": {"agree": 3, "disagree": 0}, "on_each_pair's_order": {"agree": 3, "disagree": 0}, "mean_difference": -1.0, "mean_absolute_difference_as_percent_of_the_mean_size": 7.6, "mean_absolute_difference_in_changes_between_members_as_percent_of_their_mean_size": 10.2}, "PBEsol against r²SCAN+rVV10": {"on_each_member's_sign": {"agree": 3, "disagree": 0}, "on_each_pair's_order": {"agree": 3, "disagree": 0}, "mean_difference": 1.93, "mean_absolute_difference_as_percent_of_the_mean_size": 14.6, "mean_absolute_difference_in_changes_between_members_as_percent_of_their_mean_size": 4.1}, "LDA against r²SCAN+rVV10": {"on_each_member's_sign": {"agree": 3, "disagree": 0}, "on_each_pair's_order": {"agree": 3, "disagree": 0}, "mean_difference": 3.27, "mean_absolute_difference_as_percent_of_the_mean_size": 24.7, "mean_absolute_difference_in_changes_between_members_as_percent_of_their_mean_size": 26.5}}}, {"quantity": "the wurtzite phase's C33, in GPa", "methods_and_checks": ["DFT, for one domain at 0 K, from structures that the learned potential PET-MAD proposed. Each functional has its own relaxations. Against measurements, the stiffness of stress-free cells in r²SCAN+rVV10 had errors of −16 to +14% (19 values) in AlN and its alloys."], "members": [{"member": "n = 0 (Al32Sc16N48)", "r²SCAN+rVV10": 236.0, "r²SCAN": 240.0, "PBEsol": 213.0, "LDA": 215.0}, {"member": "n = 4 (Al28Sc16La4N48)", "r²SCAN+rVV10": 229.0, "r²SCAN": 228.0, "PBEsol": 209.0, "LDA": 218.0}, {"member": "n = 8 (Al24Sc16La8N48)", "r²SCAN+rVV10": 209.0, "r²SCAN": 211.0, "PBEsol": 190.0, "LDA": 196.0}], "agreement": {"margin": 1.5, "all methods": {"on_each_member's_sign": {"agree": 3, "disagree": 0}, "on_each_pair's_order": {"agree": 2, "disagree": 1}}, "r²SCAN against r²SCAN+rVV10": {"on_each_member's_sign": {"agree": 3, "disagree": 0}, "on_each_pair's_order": {"agree": 3, "disagree": 0}, "mean_difference": 1.67, "mean_absolute_difference_as_percent_of_the_mean_size": 1.0, "mean_absolute_difference_in_changes_between_members_as_percent_of_their_mean_size": 18.5}, "PBEsol against r²SCAN+rVV10": {"on_each_member's_sign": {"agree": 3, "disagree": 0}, "on_each_pair's_order": {"agree": 3, "disagree": 0}, "mean_difference": -20.7, "mean_absolute_difference_as_percent_of_the_mean_size": 9.2, "mean_absolute_difference_in_changes_between_members_as_percent_of_their_mean_size": 14.8}, "LDA against r²SCAN+rVV10": {"on_each_member's_sign": {"agree": 3, "disagree": 0}, "on_each_pair's_order": {"agree": 2, "disagree": 1}, "mean_difference": -15.0, "mean_absolute_difference_as_percent_of_the_mean_size": 6.7, "mean_absolute_difference_in_changes_between_members_as_percent_of_their_mean_size": 37.0}}}]}